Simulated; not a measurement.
{"formula": "CaCoIrAs2", "space_group": "I-4m2", "property": "plasma frequency and Fermi velocity", "method": {"name": "r²SCAN", "program": "The DFT code and BoltzTraP2 26.3.1", "known_error": "In our tests on 28 metals, its plasma frequencies missed the measured ones by 13% in the median and were mostly too high, most of all in the magnets Fe and FeSn, at 1.7 and 2.6 times the measured."}, "notes": ["BoltzTraP2 interpolated the bands from 1332 irreducible k-points. The sums over the Fermi surface are at 300 K, without spin–orbit coupling. The plasma frequency is Drude's, unscreened. All electrons are taken to have one mean free path λ, which isn't calculated. Correlations that make electrons heavier are left out.", "These are the figures of the magnetic order that is given, and can change much with that order.", "The remaining notes are on the crystal's structure and ground state.", "r²SCAN puts the magnetic metals Cr, Fe and Co too low in energy beside many of their compounds, so one that has been made can seem unstable, most of all where that element is among its competing phases."], "caution": "The crystal's structure or ground state is in some doubt; see the notes after the results.", "values": {"plasma_frequency_eV": 2.63, "rms_fermi_velocity_1e5_m_per_s": 3.71, "resistivity_times_mean_free_path_1e-16_ohm_m2": 27.7, "lowest_plasma_frequency_eV": 2.47, "highest_plasma_frequency_eV": 2.93, "resistivity_times_mean_free_path_along_best_axis_1e-16_ohm_m2": 24.0, "resistivity_times_mean_free_path_along_worst_axis_1e-16_ohm_m2": 30.1}, "structure": {"cell": {"a": 4.111, "c": 10.451}, "sites": [["Ca", "2a", 0, 0, 0], ["Co", "2c", 0, 0.5, 0.25], ["Ir", "2d", 0, 0.5, 0.75], ["As", "4e", 0, 0, 0.3696]], "relaxed_in": "r²SCAN", "starting_structure": "a calculated one from the Alexandria database"}, "ground_state": {"method": "r²SCAN", "program": "dft", "energy_above_hull_meV_per_atom": 98, "magnetic_order": "antiferromagnetic"}, "notes_on_the_results": {"notes": ["The plasma frequency is 2.47 eV in the ab plane and 2.93 along c, with a root mean square of 2.63. On their own k-mesh, these sums have 0.34 states per eV and atom at the Fermi level.", "The resistivity times λ is 30.1 × 10⁻¹⁶ Ω m² in the ab plane and 24.0 along c, with a harmonic mean of 27.7.", "The remaining notes are on the crystal's structure and ground state.", "Only some starts reach its moments, and DFT often gives such a metal moments that the real one lacks, so this one's may not be real."]}, "run_times": {"this_property": ["r²SCAN single point with band energies, 8 runs (10 atoms, 560 k-points, spin-polarised): from 30 s (bands at 84 k-points) to 94 s (bands at 558 k-points) on 16 vCPUs, summing to 8.3 min.", "BoltzTraP2, band interpolation and Boltzmann transport, 4 runs (10 atoms): from 4 s (8 bands, 84 irreducible k-points) to 14 s (10 bands, 1,332 irreducible k-points) on 4 vCPUs (AMD EPYC), summing to 28 s.", "Together these used 2.3 vCPU-hours."]}}